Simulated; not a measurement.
{"material": "amorphous SiO₂/largely crystalline HfO₂ with an oxide layer of 50% Ge and 50% Tl", "family": "dipole layers between amorphous silica and largely crystalline hafnia", "design": {"dopant": "Tl", "codopant": "Ge", "share": 50}, "added_cations_1e14_per_cm2": {"Ge": 3.63, "Tl": 3.63}, "method": "Learned potentials made this structure. NEP89 quenched the two films, and PET-MAD relaxed them, and then, with every mass set to 25 u, melted the middle of the stack at 5000 K, held it at 3200 K for 4.5 ps, cooled it to 1400 K in 9 ps and then to 100 K, and relaxed it. r²SCAN at 500 eV (PAW, Γ point, dipole correction) then relaxed it for up to 12 steps, towards 0.12 eV/Å. Atoms tagged 0 stayed where the potentials put them, and those tagged 2 moved as one body. The undoped stacks' and crystalline oxides' values were calculated beforehand in the DFT code, with the same PAW files. A threshold shift is the vacuum step of a blank, which is the same stack with a layer of HfO₂, less this stack's.", "check_against_measurements": "This method missed its check: for six elements, differences between mean shifts were 0.32 V off, where 0.25 was allowed and predicting no change gives 0.44. That supports a large change's direction, and not its size. The other quantities are unchecked. No measured shift was compared for Ge. No measured shift was compared for Tl.", "limits": "There is no silicon channel, gate metal or fixed charge, and the layer was put at the interface by hand. The potentials have no explicit long-range electrostatics. PET-MAD's energies favour large dipoles more than r²SCAN's do, so it probably exaggerates differences between layers. The slab's free faces can set its gap. The melt's height is fixed by an assumed volume for each oxide, which the added thickness mostly repeats.", "note": "This is one small glass. Its step scatters from glass to glass by 0.6 to 1.2 V, depending on the layer, so only the mean of many is a prediction. A state's shares are as the DFT code divides it among the atoms, and another division would give other shares.", "zero_of_the_shifts": "The blank only adds HfO₂ to HfO₂, which should shift nothing, yet its vacuum step lies 0.26 ± 0.05 V from that of the stack with no layer, for an unknown cause. So the zero of these shifts is unsure by about that much, and those from the blank were mostly more negative than the measured ones.", "threshold_shift_of_all_cells_V": {"mean": -0.809, "standard_error": 0.084, "cells": 128, "mean_from_the_stack_with_no_layer": -0.544}, "r2SCAN": {"vacuum_step_hafnia_less_silica_eV": -0.646, "slab_gap_eV": 1.478, "highest_filled_state_shares": {"O": 0.95, "Si": 0.0, "Hf": 0.04, "Tl": 0.01, "Ge": 0.0}, "lowest_empty_state_shares": {"O": 0.5, "Si": 0.0, "Hf": 0.04, "Tl": 0.43, "Ge": 0.03}, "threshold_shift_V": -0.322, "largest_force_left_eV_per_angstrom": 0.514, "dopants": {"Ge": {"effective_coordination_number": 3.74, "oxygen_bond_angstrom": 1.793, "share_of_its_oxygens_on_Si": 0.4, "share_of_its_oxygens_on_Hf": 0.53}, "Tl": {"effective_coordination_number": 4.01, "oxygen_bond_angstrom": 2.633, "share_of_its_oxygens_on_Si": 0.26, "share_of_its_oxygens_on_Hf": 0.74}}, "Si_O_Si_bridges": 43, "oxygens_on_one_Si": 10, "O_O_bonds": 0}, "structure_from_the_learned_potentials": {"cell_angstrom": [10.5, 10.5, 29.0], "elements": "O O O Si O O Si O O Si Si Si O O Si Si O Si O Si O Si Si Si O O Si O Si O O O Si Si O O Si O O Si O O Si O O O O O O O O O O Si O Si Si O O Si O O O O O O O O Si O O O O Hf Hf O O O O O O O O Hf Hf O O Hf O O O Hf O O O O Hf Hf O O O O Hf O Hf O O O Hf O Hf Hf O O O O O Hf Hf Hf O O O Hf Hf O O Hf O Hf O O O Hf O Hf O O O O Hf O Hf O Tl O Ge Ge O O O Tl Tl Ge O Ge O O O Tl O O", "tags": "011011110011110001000010000011011101011110111101000011001110011110001010212112212221211212111111112222111222212212111221122122111222221121122211111111111111111111", "positions_angstrom": [[9.99, 1.163, 5.252], [6.985, 1.08, 10.84], [2.526, 8.293, 10.116], [6.334, 0.602, 7.042], [10.447, 8.423, 9.195], [8.643, 5.546, 12.438], [8.622, 4.112, 11.731], [0.704, 9.532, 11.607], [8.33, 4.993, 7.744], [7.31, 4.896, 9.008], [0.136, 1.354, 9.003], [4.087, 8.628, 9.636], [7.664, 9.01, 10.256], [0.567, 2.417, 10.108], [10.016, 8.405, 7.632], [2.273, 7.023, 6.862], [2.165, 5.665, 5.964], [6.74, 7.713, 10.662], [5.89, 4.426, 8.328], [10.462, 2.546, 6.041], [2.137, 4.033, 8.033], [7.879, 7.685, 5.818], [3.781, 3.331, 10.831], [8.198, 4.75, 6.128], [9.816, 9.944, 7.132], [5.176, 10.099, 6.49], [4.969, 8.501, 6.712], [7.59, 0.715, 6.023], [6.419, 2.058, 12.037], [7.034, 6.38, 9.742], [8.616, 7.689, 7.256], [5.21, 3.042, 11.48], [0.97, 3.63, 11.047], [0.902, 8.31, 10.528], [2.608, 6.528, 8.387], [8.098, 4.059, 10.16], [9.007, 10.452, 5.806], [2.417, 3.386, 11.784], [3.756, 4.781, 10.059], [7.751, 0.082, 9.826], [3.468, 2.233, 9.665], [3.49, 7.952, 6.267], [6.981, 8.219, 13.683], [0.278, 7.035, 11.312], [9.271, 0.632, 9.534], [5.89, 1.276, 13.292], [8.546, 9.016, 5.055], [10.193, 3.698, 12.009], [6.987, 0.029, 8.407], [0.841, 7.789, 6.911], [8.214, 6.169, 5.285], [1.482, 3.083, 5.68], [5.138, 8.078, 10.733], [3.904, 8.086, 14.159], [6.249, 7.796, 5.974], [5.566, 3.624, 6.929], [2.44, 5.128, 9.177], [7.092, 7.506, 12.228], [1.506, 0.431, 9.024], [2.477, 4.132, 6.448], [10.492, 2.224, 7.624], [7.646, 3.062, 12.471], [7.67, 9.653, 13.808], [4.022, 10.229, 9.398], [5.414, 8.671, 13.967], [5.664, 2.043, 7.242], [4.088, 3.887, 6.301], [4.992, 8.235, 8.3], [2.874, 0.747, 9.896], [6.736, 4.058, 5.881], [1.163, 4.972, 10.15], [9.41, 3.754, 5.698], [3.6, 0.396, 21.931], [6.391, 0.263, 14.975], [2.188, 5.653, 22.416], [2.932, 1.173, 17.95], [2.15, 6.867, 18.796], [8.808, 2.154, 23.896], [8.81, 9.15, 23.897], [10.019, 5.553, 19.433], [1.073, 0.403, 22.131], [6.324, 3.904, 22.131], [0.751, 9.154, 23.943], [0.693, 5.915, 17.704], [10.104, 0.402, 23.523], [3.951, 6.465, 14.14], [7.635, 7.646, 18.236], [2.189, 9.153, 22.417], [3.521, 3.831, 15.374], [8.809, 5.654, 23.898], [9.593, 6.175, 16.421], [8.978, 3.756, 19.785], [1.946, 9.25, 17.464], [4.492, 0.7, 15.76], [2.071, 6.288, 16.181], [7.579, 7.23, 14.816], [6.485, 9.527, 18.534], [2.573, 0.196, 16.09], [8.852, 7.397, 21.939], [3.559, 9.151, 23.889], [8.852, 0.398, 21.94], [0.75, 2.154, 23.944], [9.157, 0.58, 19.954], [10.378, 2.332, 20.242], [8.591, 7.981, 16.458], [6.325, 0.405, 22.131], [3.599, 3.9, 21.933], [1.071, 3.903, 22.128], [4.852, 7.403, 23.518], [4.623, 6.192, 16.865], [7.44, 9.154, 22.424], [2.187, 2.154, 22.416], [7.764, 2.186, 20.33], [5.998, 2.153, 23.944], [7.651, 5.592, 20.306], [10.077, 9.098, 20.259], [1.462, 4.078, 17.91], [4.852, 0.402, 23.517], [10.104, 3.902, 23.522], [1.206, 2.267, 18.561], [2.488, 2.017, 20.244], [1.074, 7.402, 22.13], [6.325, 7.404, 22.133], [3.371, 7.702, 17.512], [4.852, 3.903, 23.517], [5.999, 5.653, 23.945], [7.533, 9.158, 20.316], [9.352, 0.973, 16.752], [2.968, 8.598, 12.94], [7.439, 2.154, 22.423], [3.557, 2.151, 23.887], [3.559, 5.654, 23.888], [0.752, 5.652, 23.943], [10.104, 7.402, 23.522], [2.222, 9.402, 20.149], [8.892, 7.339, 19.786], [3.601, 7.399, 21.932], [5.47, 0.632, 19.24], [8.138, 0.309, 18.264], [8.849, 3.901, 21.94], [7.439, 5.654, 22.425], [5.998, 9.155, 23.944], [3.607, 0.396, 19.727], [0.22, 0.341, 18.599], [1.142, 3.458, 14.862], [2.804, 0.627, 11.511], [2.035, 10.058, 12.661], [3.577, 5.516, 15.604], [0.896, 1.53, 16.443], [9.612, 9.615, 16.116], [4.609, 8.727, 18.67], [7.92, 4.638, 15.351], [5.01, 2.743, 17.16], [9.824, 6.898, 12.846], [7.786, 1.492, 15.651], [0.868, 9.139, 18.95], [1.782, 0.319, 14.174], [9.42, 2.808, 17.989], [6.761, 9.376, 16.519], [5.123, 5.658, 19.679], [10.276, 7.872, 18.184], [3.385, 8.709, 15.569]]}, "structure_after_r2SCAN": {"cell_angstrom": [10.5, 10.5, 29.0], "elements": "O O O Si O O Si O O Si Si Si O O Si Si O Si O Si O Si Si Si O O Si O Si O O O Si Si O O Si O O Si O O Si O O O O O O O O O O Si O Si Si O O Si O O O O O O O O Si O O O O Hf Hf O O O O O O O O Hf Hf O O Hf O O O Hf O O O O Hf Hf O O O O Hf O Hf O O O Hf O Hf Hf O O O O O Hf Hf Hf O O O Hf Hf O O Hf O Hf O O O Hf O Hf O O O O Hf O Hf O Tl O Ge Ge O O O Tl Tl Ge O Ge O O O Tl O O", "tags": "011011110011110001000010000011011101011110111101000011001110011110001010212112212221211212111111112222111222212212111221122122111222221121122211111111111111111111", "positions_angstrom": [[9.99, 1.163, 5.252], [6.958, 1.096, 10.819], [2.481, 8.263, 10.14], [6.334, 0.602, 7.042], [10.405, 8.385, 9.196], [8.582, 5.534, 12.498], [8.612, 4.115, 11.745], [0.596, 9.497, 11.561], [8.33, 4.993, 7.744], [7.31, 4.896, 9.008], [0.11, 1.362, 9.009], [4.043, 8.603, 9.618], [7.618, 9.013, 10.284], [0.509, 2.423, 10.136], [10.016, 8.405, 7.632], [2.273, 7.023, 6.862], [2.165, 5.665, 5.964], [6.684, 7.711, 10.646], [5.89, 4.426, 8.328], [10.462, 2.546, 6.041], [2.137, 4.033, 8.033], [7.879, 7.685, 5.818], [3.759, 3.344, 10.809], [8.198, 4.75, 6.128], [9.816, 9.944, 7.132], [5.176, 10.099, 6.49], [4.969, 8.501, 6.712], [7.59, 0.715, 6.023], [6.379, 2.1, 11.97], [7.021, 6.38, 9.746], [8.616, 7.689, 7.256], [5.228, 3.133, 11.403], [0.946, 3.642, 11.047], [0.852, 8.257, 10.516], [2.608, 6.528, 8.387], [8.113, 4.08, 10.172], [9.007, 10.452, 5.806], [2.4, 3.39, 11.782], [3.728, 4.787, 10.046], [7.734, 0.078, 9.825], [3.436, 2.197, 9.708], [3.49, 7.952, 6.267], [6.75, 8.262, 13.644], [0.225, 6.988, 11.323], [9.253, 0.624, 9.542], [5.704, 1.347, 13.182], [8.546, 9.016, 5.055], [10.191, 3.733, 12.054], [6.987, 0.029, 8.407], [0.841, 7.789, 6.911], [8.214, 6.169, 5.285], [1.482, 3.083, 5.68], [5.079, 8.054, 10.726], [3.707, 8.066, 14.282], [6.249, 7.796, 5.974], [5.566, 3.624, 6.929], [2.415, 5.131, 9.168], [6.982, 7.5, 12.235], [1.469, 0.433, 9.048], [2.477, 4.132, 6.448], [10.492, 2.224, 7.624], [7.636, 3.043, 12.468], [7.407, 9.714, 13.754], [3.969, 10.2, 9.384], [5.167, 8.694, 13.908], [5.664, 2.043, 7.242], [4.088, 3.887, 6.301], [4.992, 8.235, 8.3], [2.836, 0.711, 9.921], [6.736, 4.058, 5.881], [1.133, 4.971, 10.135], [9.41, 3.754, 5.698], [3.196, 0.573, 21.855], [6.103, 0.332, 14.846], [1.784, 5.83, 22.34], [2.536, 1.287, 17.852], [1.788, 7.055, 18.862], [8.405, 2.331, 23.82], [8.407, 9.327, 23.821], [9.66, 5.703, 19.374], [0.669, 0.58, 22.055], [5.92, 4.081, 22.055], [0.347, 9.331, 23.867], [0.396, 6.044, 17.713], [9.7, 0.579, 23.447], [3.892, 6.445, 14.433], [7.292, 7.856, 18.163], [1.785, 9.329, 22.34], [3.798, 3.913, 15.939], [8.406, 5.831, 23.822], [9.387, 6.3, 16.345], [8.598, 3.914, 19.732], [1.533, 9.336, 17.383], [4.133, 0.854, 15.666], [1.95, 6.318, 16.311], [7.305, 7.304, 14.822], [6.201, 9.682, 18.39], [2.162, 0.24, 16.017], [8.448, 7.574, 21.862], [3.155, 9.327, 23.813], [8.448, 0.575, 21.864], [0.346, 2.33, 23.868], [8.759, 0.748, 19.896], [9.993, 2.479, 20.18], [8.35, 8.084, 16.416], [5.921, 0.582, 22.054], [3.195, 4.077, 21.857], [0.667, 4.08, 22.052], [4.448, 7.58, 23.442], [4.455, 6.5, 17.244], [7.036, 9.331, 22.348], [1.783, 2.331, 22.339], [7.362, 2.359, 20.225], [5.594, 2.33, 23.868], [7.266, 5.751, 20.202], [9.676, 9.271, 20.195], [1.157, 4.202, 17.871], [4.448, 0.579, 23.44], [9.7, 4.079, 23.446], [0.797, 2.408, 18.501], [2.112, 2.164, 20.134], [0.67, 7.579, 22.054], [5.921, 7.581, 22.056], [3.059, 7.944, 17.7], [4.448, 4.079, 23.441], [5.595, 5.829, 23.869], [7.115, 9.386, 20.218], [8.994, 1.13, 16.672], [2.704, 8.466, 13.073], [7.035, 2.331, 22.346], [3.153, 2.328, 23.81], [3.155, 5.831, 23.812], [0.348, 5.828, 23.866], [9.7, 7.579, 23.446], [1.825, 9.651, 20.02], [8.509, 7.473, 19.742], [3.197, 7.575, 21.855], [5.058, 1.162, 18.763], [7.745, 0.492, 18.18], [8.445, 4.078, 21.864], [7.036, 5.83, 22.348], [5.595, 9.332, 23.868], [3.253, 0.57, 19.713], [-0.196, 0.495, 18.488], [1.182, 3.547, 14.772], [2.77, 0.528, 11.538], [1.904, 9.977, 12.628], [3.559, 5.662, 15.993], [0.55, 1.639, 16.29], [9.276, 9.764, 16.062], [4.231, 9.206, 18.753], [7.616, 4.793, 15.176], [4.514, 2.408, 17.179], [9.682, 6.994, 12.796], [7.373, 1.619, 15.612], [0.439, 9.315, 18.884], [1.565, 0.311, 14.092], [9.106, 2.935, 17.909], [6.404, 9.48, 16.421], [4.676, 5.174, 19.754], [9.902, 7.997, 18.138], [3.207, 8.78, 15.665]]}, "run_times": ["melt and quench of 2 cells with the learned potential PET-MAD, 64 runs (162 atoms): 2,270 to 5,699 s each on 4 vCPUs (AMD EPYC, Intel Xeon).", "r²SCAN relaxation, 128 runs (162 atoms): 89 to 699 s each on 16 vCPUs (AMD EPYC, Intel Xeon).", "HSE06 single point, 4 runs (162 atoms): 408 to 1,136 s each on 16 vCPUs (AMD EPYC, Intel Xeon)."]}